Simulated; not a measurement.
{"formula": "GdInTeO6", "space_group": "P312", "property": "refractive index and optical absorption", "method": {"name": "r²SCAN by independent particles, moved to HSE06's gap, without excitons, local fields, phonons or spin–orbit coupling", "program": "dft", "known_error": "We have no test on magnets, and in our tests on 54 other crystals with direct gaps over 1.2 eV, it missed the refractive index measured below the gap by 3% on average."}, "notes": ["In a magnet one shift for all transitions is crude, and those within an ion's own shell, which colour many such crystals, are missing. If p, d or f levels of Te form a band edge, spin–orbit coupling mixes them, which can brighten a weak or forbidden transition, though not one that parity forbids, and can shrink the spread between polarisations. r²SCAN misplaces the f levels of Gd, so the transitions from or to them are unreliable.", "The remaining notes are on the crystal's structure and ground state.", "The gap in r²SCAN is typically 20 to 30% too narrow, by our tests.", "r²SCAN can choose the wrong magnetic order, or give one to a crystal that really has none."], "caution": "The crystal's structure or ground state is in some doubt; see the notes after the results.", "structure": {"cell": {"a": 5.357, "c": 4.89}, "sites": [["Gd", "1a", 0, 0, 0], ["In", "1d", "1/3", "2/3", 0.5], ["Te", "1f", "2/3", "1/3", 0.5], ["O", "6l", 0.3721, 0.0317, 0.723]], "relaxed_in": "r²SCAN", "starting_structure": "a calculated one from the Alexandria database"}, "values": {"refractive_index_at_long_wavelengths": 1.89, "electronic_permittivity": 3.58, "refractive_index_at_589_nm": 1.92, "refractive_index_at_589_nm_by_polarisation": {"across c": 1.94, "along c": 1.89}, "birefringence_at_long_wavelengths": 0.042, "birefringence_at_589_nm": 0.043, "abbe_number": 43, "onset_of_direct_absorption_at_1_per_μm_eV": 4.89, "onset_above_band_gap_eV": 0.34, "onset_of_direct_absorption_at_10_per_μm_eV": 5.65, "direct_absorption_at_589_nm_per_μm": 0, "efficiency_of_an_ideal_solar_cell_0.5_μm_thick_by_direct_absorption_percent": 0.0}, "ground_state": {"method": "r²SCAN", "program": "dft", "energy_above_hull_meV_per_atom": 37, "magnetic_order": "ferromagnetic", "kind_of_order_is_decided_in_this_method": false}, "notes_on_the_results": {"notes": ["Every transition is moved up by 1.12 eV, which makes the least direct gap 4.73 eV, as in HSE06. The band gap in HSE06 is 4.55 eV, and without phonons nothing is absorbed between the two.", "The transition across r²SCAN's least direct gap, at Γ, is weak: its Kane energy 2|p|²/m is 0.35 eV, as a mean over polarisations (0.52 across c and 0.00 along c). That is summed over the 2 transitions within about 0.03 eV of the lowest. The first transition at that point whose mean Kane energy is 1 eV or more lies 0.08 eV higher.", "Some polarisation reaches 1 per μm at 4.84 eV, and at 5.01 eV all of them do, a spread of 0.18 eV. By axis, it is first reached at 5.01 eV across c and 4.84 eV along c.", "Up to 12 eV, the mean ε₂, smoothed by 0.1 eV, has a peak of 5.9 at 10.5 eV.", "The onsets share the error of HSE06's gap. In our tests on crystals other than halides to which it gave 4 to 6 eV, HSE06 missed 14 measured band gaps by 0.4 eV on average, nearly always too narrow, and 28 edges of absorption by as much, either way.", "The remaining notes are on the crystal's structure and ground state.", "The magnetic order is undecided, since the lowest states are too close to rank with confidence.", "The gap depends on the order: in r²SCAN and on the same k-points, another state, with opposed spins and no net moment, has a gap that is 0.06 eV wider."]}, "run_times": {"this_property": ["HSE06 single point with band energies (9 atoms, 4×4×4 k-mesh, bands at 3 k-points, spin-polarised): 42 s on 16 vCPUs (Intel Xeon).", "r²SCAN single point with independent-particle optics (9 atoms, 384 k-points, 84 bands, k·p interpolation between the k-points, spin-polarised): 2.5 min on 4 vCPUs (Intel Xeon).", "r²SCAN single point with independent-particle optics (9 atoms, 384 k-points, 1 k-point for the optics, 28 empty bands, spin-polarised): 2.1 min on 4 vCPUs (Intel Xeon).", "Together these used 30 vCPU-minutes."]}}